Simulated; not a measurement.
{"formula": "PdPtBi2", "space_group": "P-3m1", "property": "orbital make-up of the electronic states", "method": {"name": "r²SCAN, with Löwdin's projections of the states", "program": "our DFT code", "known_error": "In our tests on 61 crystals, our DFT code and VASP agreed within 0.05 eV on a centre and 1 point on a share nine times in ten, but another choice of orbitals often changes a share by 10 to 60% of itself, and typically moves a centre by 0.1 eV, or by 0.3 for an early metal's d and 0.7 for a metal's p."}, "notes": ["Our DFT code projects the states on free atoms' orbitals, made orthogonal by Löwdin's method, and our own script averages over energy, so counts and shares are approximate.", "A shell's centre is the mean energy of the middle 80% of its filled states, over all its element's atoms, and its marks are the means around their 10% and 90% points. Its count includes its share of the bonds, so a formally empty shell has one too.", "Energies are from the Fermi level, and states are counted down to −12 eV, or −17 for Bi 6s and Bi 6p. A shell may have gaps between its marks, so its centre is a mean and needn't be a level. Weight in a distant band can pull a mark far out, and the centre too.", "Densities of states are of both spins, and are converged to about 5%, except beside narrow peaks and in dips. Those at the Fermi level are averaged over about 0.1 eV, so beside a steep edge they take in its tail.", "The rest of the states lies in shells that aren't named, such as most elements' outer s, or in no orbital, as between the atoms. Most metals' empty p shells aren't projected on, so their neighbours' counts and shares take in part of that weight.", "These states are calculated without spin–orbit coupling, which would split Bi 6p and Pt 5d."], "values": {"filled_shells": {"Pd 4d": {"electrons_per_atom": 9.3, "centre_eV": -3.07, "lower_mark_eV": -4.8, "upper_mark_eV": -1.6}, "Pt 5d": {"electrons_per_atom": 9.1, "centre_eV": -3.39, "lower_mark_eV": -5.0, "upper_mark_eV": -1.6}, "Bi 6s": {"electrons_per_atom": 1.8, "centre_eV": -11.11, "lower_mark_eV": -12.4, "upper_mark_eV": -4.5}, "Bi 6p": {"electrons_per_atom": 3.1, "centre_eV": -3.52, "lower_mark_eV": -5.8, "upper_mark_eV": -0.6}}, "states_at_the_fermi_level_per_eV_per_atom": 0.5, "mean_states_per_eV_per_atom_in_ranges_from_the_fermi_level": {"−1.5 to 0 eV": 0.53, "−0.3 to 0 eV": 0.49, "0 to 0.3 eV": 0.52, "0 to 1.5 eV": 0.41}, "shares_at_the_fermi_level_percent": {"Bi 6p": 51, "Pd 4d": 19, "Pt 5d": 18, "Bi 6s": 5, "the rest": 6}, "states_at_the_fermi_level_per_eV_per_atom_of_its_element": {"Pd 4d": 0.38, "Pt 5d": 0.37, "Bi 6s": 0.055, "Bi 6p": 0.52}}, "structure": {"cell": {"a": 4.328, "c": 5.631}, "sites": [["Pd", "1a", 0, 0, 0], ["Pt", "1b", 0, 0, 0.5], ["Bi", "2d", "1/3", "2/3", 0.2557]], "relaxed_in": "r²SCAN", "starting_structure": "a calculated one from the Materials Project"}, "ground_state": {"method": "r²SCAN", "program": "our DFT code", "energy_above_hull_meV_per_atom": 0, "magnetic_order": "none"}, "notes_on_the_results": {"notes": ["Within 1.5 eV of the Fermi level the density of states, per eV and atom and averaged over about 0.1 eV, is highest (0.61) at −1.20 eV. Within 1.5 eV of the Fermi level it is lowest (0.30) at +0.90 eV."]}, "run_times": {"this_property": ["Our DFT code, r²SCAN single point with density of states (4 atoms, 700 k-points, 3,888-point k-mesh for the density of states): 30 s on 4 vCPUs (AMD EPYC)."]}}